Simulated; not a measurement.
{"formula": "TiV2C2", "space_group": "R-3m", "property": "Bader charges", "method": {"name": "r²SCAN, with Bader's analysis of the density", "program": "our DFT code", "known_error": "In our tests on over 100 crystals, our DFT code's and VASP's mean charges of an element differed by 0.01 e in the median, and by about 0.3 e at most, in perchlorates, where our DFT code's match a calculation with all the electrons."}, "notes": ["A Bader charge is not an oxidation state: in a salt it's usually smaller, and in an alloy it also counts how the atoms share the space.", "Our own script averages the atoms' charges, and gives any maximum of the density on a bond between two like atoms of a non-metal or metalloid to those atoms.", "Electrons between the atoms, as in an electride, count as an atom's unless the density has a maximum there."], "structure": {"cell": {"a": 2.957, "c": 20.929}, "sites": [["Ti", "3a", 0, 0, 0], ["V", "6c", 0, 0, 0.2199], ["C", "6c", 0, 0, 0.3965]], "relaxed_in": "r²SCAN", "starting_structure": "a calculated one from the Alexandria database"}, "values": {"mean_charges_e": {"Ti": 1.7, "V": 0.95, "C": -1.8}, "mean_basin_volumes_Å3": {"Ti": 7.8, "V": 11.2, "C": 11.4}}, "ground_state": {"method": "r²SCAN", "program": "our DFT code", "energy_above_hull_meV_per_atom": 8, "magnetic_order": "none"}, "run_times": {"this_property": ["Our DFT code, r²SCAN single point with Bader charges (5 atoms, 2,000 k-points): 15 s on 4 vCPUs (AMD EPYC)."]}}